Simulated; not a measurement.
{"title": "Co-reactant's ligand exchange, on α-cristobalite SiO₂(101) with 4.9 single silanols per nm²: first Si(OEt)₄ binds at O–H and loses OEt as EtOH; and in this step H₂O₂ replaces the grafted group's OEt with OOH, releasing EtOH", "sort": "co-reactant's ligand exchange", "process": "Steps of this sort occur in a co-reactant's half-cycle of atomic layer deposition. These molecules and this surface are one of many combinations that were calculated for comparison, and need not be a working process.", "equation": "O–Si(OEt)₃* + H₂O₂ → O–Si(OEt)₂(OOH)* + EtOH", "notation": "A star marks what is bound to the surface. The atoms before a grafted atom count the surface's hydrogens that its ligands have taken, and it may be bonded to more. OEt is ethoxo.", "surface": "α-cristobalite SiO₂(101) with 4.9 single silanols per nm², carrying the product of O–H* + Si(OEt)₄ → O–Si(OEt)₃* + EtOH. Its Si atom is bonded to one O of the face's own", "molecules": ["Si(OEt)₄, tetraethoxysilane (TEOS)", "H₂O₂, hydrogen peroxide", "EtOH, ethanol"], "series": [{"series": "on α-cristobalite SiO₂(101) with 4.9 single silanols per nm²: first SiL₄ binds at O–H and loses L as HL; and in this step H₂O₂ replaces the grafted group's L with OOH, releasing HL", "what_changes": "the ligand L", "here": "OEt"}, {"series": "on α-cristobalite SiO₂(101) with 4.9 single silanols per nm²: first Si(OEt)₄ binds at O–H and loses OEt as EtOH; and in this step HY replaces the grafted group's OEt with Y, releasing EtOH", "what_changes": "the molecule HY", "here": "H₂O₂"}], "method": {"slab": "The slab was cut from the bulk crystal, with two sheets of tetrahedra. Its lowest layers are held at the bulk's places, and their cut bonds are capped with H. Its top was annealed with the learned potential PET-MAD-S 1.6, and r²SCAN+rVV10 then chose among several forms. The cell has r²SCAN+rVV10's own lattice constants. For this record DFT relaxed all but the 40 held atoms of the slab's 136 (Si₃₃C₆H₃₀O₆₇), in a periodic cell of 12.86 by 12.86 Å at 99° (1.63 nm²) that is 25 Å high. Any DFT that went into making the slab beforehand, as for its lattice constants, was done in our DFT code, another plane-wave PAW code.", "dft": "Plane-wave PAW DFT in VASP 6.6.1, with a cutoff of 500 eV, the Γ point alone, Gaussian smearing of 0.01 eV and a dipole correction. Each gas is one molecule in a box, at the same cutoff. The PAW datasets are VASP's C_GW_new, H_GW, O_GW_new and Si, whose projectors are applied in real space on slabs. Structures were converged on r²SCAN+rVV10's own forces, to 0.03 eV/Å unless a doubt says otherwise, by our optimiser, in which a learned potential only chooses the next point. Each energy is then a single point from a fresh start, with its total moment held at a whole number. Where a closed shell on a slab had orbitals that polarise easily, or a narrow gap, a start with opposed moments was tried too, and a triplet if that won, if the gap was narrow or, in r²SCAN+rVV10, if one atom had filled and empty levels close together. A molecule with a small gap was tried at other total moments. Other methods began from r²SCAN+rVV10's moments, and on a slab kept an open shell's total. The lowest state is given, and that search can miss a lower one. The values in HSE06-D3(BJ), rev-vdW-DF2 and RPBE are such single points on r²SCAN+rVV10's structures, and not those methods' own minima or saddles. RPBE has no dispersion term, so can put a state that dispersion binds, as it does a large adsorbed molecule, far too high. Short launches in RPBE start each run, seed its spins, and print the charges of r²SCAN+rVV10's orbitals, which they then hold still. Their energies and forces, of which VASP can warn, aren't used.", "search": "Paths were searched with the potential PET-MAD (PET-MAD-S 1.6, learned from r²SCAN without spin), with D3(BJ) added. From 8 choices of reacting atoms it relaxed 271 poses with the bonds half made, tried to climb from 35 of them to saddles, and drove the bonds from 20 other starts, and found 44 paths, repeats included. The choices were of these sorts: at the grafted Si, with the molecule's hydrogen going straight to the OEt; at the grafted Si, with the molecule's proton passed on by an OH bonded to one Si. A second learned potential made 176 further searches for saddles and relaxed 200 poses of the adsorbed gas. 7 of the lowest paths were then tried in DFT. The record gives one that runs downhill from the gas if there is one, and otherwise the lowest, preferring those without side reactions. Each saddle has a negative curvature in DFT, and was followed down on both sides. A lower path, or another reaction altogether, may exist. Any barrier between the gas and the path's start wasn't searched for in DFT.", "clusters": "A value “on a cluster” is the slab's in HSE06-D3(BJ), plus the named method's less HSE06-D3(BJ)'s on C2H14O7Si2, which is cut from each structure around the reacting atoms, with H on its 6 cut bonds. A gas is its own cluster. Those runs are PySCF's, all-electron and scalar-relativistic (X2C), with density fitting and no counterpoise correction. The functionals are in x2c-TZVPPall with added diffuse functions, and the VV10 and rVV10 terms are evaluated on densities that were converged without them. CCSD(T) is on restricted Hartree–Fock orbitals in x2c-TZVPPall, with a frozen core, and without the empty natural orbitals that MP2 and HSE06 hardly fill. MP2 adds those orbitals and the step to x2c-QZVPPall with diffuse functions, without extrapolating. Whatever the cluster leaves out, such as most of a molecule's binding by dispersion, stays the hybrid's. As a test of the cut, the change from r²SCAN+rVV10 to HSE06-D3(BJ) in the barrier differs by 0.01 eV between cluster and slab, or 1% of that value. In six other cases, ωB97M-V's values on a cluster lay a mean 0.07 eV (6%) from its values on the whole slab in our DFT code, mostly binding more, and 0.19 eV (25%) for one adsorption.", "zero_point_terms": "They are harmonic, from the vibrations of 19 atoms at and around the reacting bonds, with all the others held. Each is for r²SCAN+rVV10's own states, and needn't suit a method whose value is between others. DFT's are from central differences of 0.03 Å, which soften the turning of an X–H, so that a free H₂'s or HF's reads up to about 200i cm⁻¹. "}, "known_errors": ["This sort of step missed our check against measurements. Against 4 measured apparent activation energies, of silanes with silica's OH and of water with Al–CH₃, with zero-point terms added, r²SCAN+rVV10 was off by 0.27 eV on average (31% of their mean size), and too low in 2. On the same structures the error was 0.26 eV (30%) in HSE06-D3(BJ), 0.28 eV (33%) in rev-vdW-DF2, 0.48 eV (56%) in RPBE. Of 5 differences over 0.3 eV between those cases, r²SCAN+rVV10 had the right sign in 3, and was off by 0.45 eV (55%) on average. One reference was measured in supercritical CO₂, and one is our slope through two measured rates. No barrier of a metal precursor, or on a nitride, was checked. As a rough test of energies, one molecule's ligand exchanges in r²SCAN+rVV10 released this share of a whole cycle's measured heat, which includes the film's condensation: 72% for Al₂O₃. These checks, and any counts of repeated searches, are from calculations in our DFT code, another code. On our DFT code's structures for 81 cases, VASP's barriers and energies differed from that code's by a mean 0.016 eV in r²SCAN+rVV10 (1.4% of their mean size), by 0.009 eV or less in HSE06-D3(BJ) and RPBE (under 1%), and by 0.031 eV in rev-vdW-DF2 (3%). In the 38 quickest of 64 cases that were repeated whole, r²SCAN+rVV10's values differed by a median 0.013 eV (1%). But three of those searches ended with another path or site, and had values up to fourfold, or 1.5 eV, apart.", "In 97 random steps of this kind, searched with one potential, a second search with twice the tries found a path more than 0.1 eV lower, or one with no barrier, in 16, where barriers averaged 0.9 eV. Three slower ones hadn't ended, and neither search can find a mechanism that wasn't among its routes.", "In our DFT code, a finer k-mesh moved barriers and reaction energies by under 0.01 eV on average (under 1%), and by 0.17 eV at most.", "Energies are electronic ones, extrapolated to no smearing, with no zero-point, thermal or entropy terms and no spin–orbit coupling. They hold for this slab and coverage, and the slab's size wasn't varied for this case."], "doubts": ["Some of these results are doubtful; see the notes after them."], "reacting_bonds": {"site_and_mechanism": "at the grafted Si, with the molecule's proton passed on by an OH bonded to one Si", "bonds_to_form": ["Si112–O137", "H139–O105", "H109–O131"], "bonds_to_break": ["O137–H139", "O105–H109", "Si112–O131"]}, "outcome": "Two saddles were found on the path. The path's largest rise is from the path's start to the products apart.", "values": [{"quantity": "barrier", "definition": "The energy of saddle 2 less that of the path's start. It's the path's largest rise from a minimum to a later saddle. In CCSD(T) on a cluster, RPBE and ωB97M-V on a cluster, another of the path's saddles or minima gives a larger value, which is the one given.", "eV": {"r²SCAN+rVV10": 1.14, "CCSD(T) on a cluster": 1.3, "HSE06-D3(BJ)": 1.22, "rev-vdW-DF2": 1.08, "RPBE": 1.42, "ωB97M-V on a cluster": 1.26}, "agreement": "The slab's 3 methods with dispersion span 0.14 eV, or 12% of r²SCAN+rVV10's value.", "zero_point_term_to_add_eV": {"r²SCAN+rVV10": -0.02}}, {"quantity": "saddle's energy from the gas", "definition": "The energy of saddle 2 less that of the reactants apart. It's negative where the saddle lies below the gas's level. In CCSD(T) on a cluster, RPBE and ωB97M-V on a cluster, another of the path's saddles or minima gives a larger value, which is the one given.", "eV": {"r²SCAN+rVV10": 0.39, "CCSD(T) on a cluster": 0.67, "HSE06-D3(BJ)": 0.6, "rev-vdW-DF2": 0.44, "RPBE": 1.32, "ωB97M-V on a cluster": 0.62}, "agreement": "The slab's 3 methods with dispersion agree on the sign, and span 0.21 eV, or 54% of r²SCAN+rVV10's value. RPBE, without dispersion, has the same sign as r²SCAN+rVV10.", "zero_point_term_to_add_eV": {"r²SCAN+rVV10": 0.06}}, {"quantity": "reverse barrier", "definition": "The energy of saddle 2 less that of the path's end. It's the largest such rise on the way back from the path's end. In CCSD(T) on a cluster, RPBE and ωB97M-V on a cluster, another of the path's saddles or minima gives a larger value, which is the one given.", "eV": {"r²SCAN+rVV10": 0.82, "CCSD(T) on a cluster": 1.02, "HSE06-D3(BJ)": 0.97, "rev-vdW-DF2": 0.81, "RPBE": 1.42, "ωB97M-V on a cluster": 0.98}, "agreement": "The slab's 3 methods with dispersion span 0.16 eV, or 20% of r²SCAN+rVV10's value.", "zero_point_term_to_add_eV": {"r²SCAN+rVV10": 0.0}}, {"quantity": "largest rise", "definition": "Each method's own largest rise from one state to a later one, between the reactants and the products, among the states that it calculated. In r²SCAN+rVV10 it's from the path's start to the products apart.", "eV": {"r²SCAN+rVV10": 1.17, "CCSD(T) on a cluster": 1.3, "HSE06-D3(BJ)": 1.22, "rev-vdW-DF2": 1.11, "RPBE": 1.42, "ωB97M-V on a cluster": 1.26}, "agreement": "The slab's 3 methods with dispersion span 0.11 eV, or 9% of r²SCAN+rVV10's value.", "zero_point_term_to_add_eV": {"r²SCAN+rVV10": -0.08}}, {"quantity": "adsorption energy", "definition": "The energy of the path's start less that of the reactants apart. It's negative where the gas binds, before it reacts. Only places near the reacting sites were searched.", "eV": {"r²SCAN+rVV10": -0.75, "CCSD(T) on a cluster": -0.63, "HSE06-D3(BJ)": -0.62, "rev-vdW-DF2": -0.65, "RPBE": -0.1, "ωB97M-V on a cluster": -0.64}, "agreement": "The slab's 3 methods with dispersion agree on the sign, and span 0.13 eV, or 17% of r²SCAN+rVV10's value. RPBE, without dispersion, has the same sign as r²SCAN+rVV10.", "zero_point_term_to_add_eV": {"r²SCAN+rVV10": 0.08}}, {"quantity": "reaction energy", "definition": "The energy of the products apart less that of the reactants apart. It's negative where the step releases energy. The surface after was relaxed from this path's end, and may not be in its lowest form.", "eV": {"r²SCAN+rVV10": 0.43, "CCSD(T) on a cluster": 0.47, "HSE06-D3(BJ)": 0.49, "rev-vdW-DF2": 0.46, "RPBE": 0.09, "ωB97M-V on a cluster": 0.47}, "agreement": "The slab's 3 methods with dispersion agree on the sign, and span 0.06 eV, or 14% of r²SCAN+rVV10's value. RPBE, without dispersion, has the same sign as r²SCAN+rVV10.", "zero_point_term_to_add_eV": {"r²SCAN+rVV10": 0.01}}, {"quantity": "reaction energy to the lowest product found", "definition": "The same equation's energy, to the lowest product of a separate search over sites and conformers, which a learned potential proposed and DFT relaxed. No path to that product was calculated. This case's series take this value. Its route or site, before it relaxed: at the grafted Si, with the molecule's proton passed on by an OH bonded to one Si. In it O97 is bonded to H139 and Si73; Si112 is bonded to O115, O98, O131 and O137; O137 is bonded to O138 and Si112; H139 is bonded to O97.", "eV": {"r²SCAN+rVV10": 0.1, "HSE06-D3(BJ)": 0.16, "rev-vdW-DF2": 0.1, "RPBE": -0.06}, "agreement": "The slab's 3 methods with dispersion agree on the sign, and span 0.06 eV. RPBE, without dispersion, has the opposite sign to r²SCAN+rVV10."}, {"quantity": "reaction energy before anything leaves", "definition": "The energy of the path's end less that of the reactants apart.", "eV": {"r²SCAN+rVV10": -0.43, "CCSD(T) on a cluster": -0.36, "HSE06-D3(BJ)": -0.37, "rev-vdW-DF2": -0.37, "RPBE": -0.1, "ωB97M-V on a cluster": -0.36}, "agreement": "The slab's 3 methods with dispersion agree on the sign, and span 0.06 eV, or 14% of r²SCAN+rVV10's value. RPBE, without dispersion, has the same sign as r²SCAN+rVV10.", "zero_point_term_to_add_eV": {"r²SCAN+rVV10": 0.07}}, {"quantity": "desorption energy of what leaves", "definition": "The energy of the products apart less that of the path's end. It includes the surface's relaxation afterwards, and no barrier to it was searched for.", "eV": {"r²SCAN+rVV10": 0.86, "CCSD(T) on a cluster": 0.82, "HSE06-D3(BJ)": 0.86, "rev-vdW-DF2": 0.83, "RPBE": 0.19, "ωB97M-V on a cluster": 0.82}, "agreement": "The slab's 3 methods with dispersion agree on the sign, and span 0.03 eV, or 3% of r²SCAN+rVV10's value. RPBE, without dispersion, has the same sign as r²SCAN+rVV10.", "zero_point_term_to_add_eV": {"r²SCAN+rVV10": -0.06}}], "rate_constants": {"about": "log₁₀ of rates in s⁻¹ over one saddle at one site, by harmonic transition-state theory. Each takes its method's energies, and r²SCAN+rVV10's quantum vibrations of the atoms that the zero-point terms cover, with those under 50 cm⁻¹ raised to that. The spread is that of the methods with dispersion. It isn't the whole error, since tunnelling, other paths, anharmonic motion and the other atoms' entropy are left out. None is given where a barrier is too low for the theory, or from a molecule that the method binds by under 3kT. They haven't been checked against measurements, and aren't rates of growth or etching.", "tables": [{"of": "From the gas over saddle 2. It's for a free site and an ideal gas at 1 Torr, and holds while adsorbed molecules mostly desorb again. None is given where they would mostly fill the site. In CCSD(T) on a cluster, RPBE and ωB97M-V on a cluster another saddle or minimum gives a larger rise, so there the step is probably slower.", "rates": [{"celsius": 100, "log10_per_second": {"r²SCAN+rVV10": -5.2, "CCSD(T) on a cluster": -8.1, "HSE06-D3(BJ)": -8.0, "rev-vdW-DF2": -5.8, "RPBE": -14.6, "ωB97M-V on a cluster": -7.1}, "spread_in_decades": 2.9}, {"celsius": 200, "log10_per_second": {"r²SCAN+rVV10": -3.9, "CCSD(T) on a cluster": -6.2, "HSE06-D3(BJ)": -6.1, "rev-vdW-DF2": -4.3, "RPBE": -11.3, "ωB97M-V on a cluster": -5.4}, "spread_in_decades": 2.3}, {"celsius": 300, "log10_per_second": {"r²SCAN+rVV10": -3.0, "CCSD(T) on a cluster": -4.9, "HSE06-D3(BJ)": -4.8, "rev-vdW-DF2": -3.4, "RPBE": -9.1, "ωB97M-V on a cluster": -4.3}, "spread_in_decades": 1.9}, {"celsius": 400, "log10_per_second": {"r²SCAN+rVV10": -2.4, "CCSD(T) on a cluster": -4.0, "HSE06-D3(BJ)": -3.9, "rev-vdW-DF2": -2.7, "RPBE": -7.6, "ωB97M-V on a cluster": -3.4}, "spread_in_decades": 1.6}]}, {"of": "From the path's start over saddle 2. The molecule can desorb instead, so this doesn't rank gases by how readily they react. In CCSD(T) on a cluster, RPBE and ωB97M-V on a cluster another saddle or minimum gives a larger rise, so there the step is probably slower.", "rates": [{"celsius": 100, "log10_per_second": {"r²SCAN+rVV10": -3.0, "CCSD(T) on a cluster": -4.3, "HSE06-D3(BJ)": -4.1, "rev-vdW-DF2": -2.2, "RPBE": null, "ωB97M-V on a cluster": -3.5}, "spread_in_decades": 2.1}, {"celsius": 200, "log10_per_second": {"r²SCAN+rVV10": 0.2, "CCSD(T) on a cluster": -0.8, "HSE06-D3(BJ)": -0.7, "rev-vdW-DF2": 0.8, "RPBE": null, "ωB97M-V on a cluster": -0.2}, "spread_in_decades": 1.6}, {"celsius": 300, "log10_per_second": {"r²SCAN+rVV10": 2.3, "CCSD(T) on a cluster": 1.5, "HSE06-D3(BJ)": 1.6, "rev-vdW-DF2": 2.8, "RPBE": null, "ωB97M-V on a cluster": 2.0}, "spread_in_decades": 1.3}, {"celsius": 400, "log10_per_second": {"r²SCAN+rVV10": 3.8, "CCSD(T) on a cluster": 3.1, "HSE06-D3(BJ)": 3.2, "rev-vdW-DF2": 4.2, "RPBE": null, "ωB97M-V on a cluster": 3.5}, "spread_in_decades": 1.1}]}, {"of": "Backwards from the path's end over saddle 2. The molecule can desorb instead, so this doesn't rank gases by how readily they react. In CCSD(T) on a cluster, RPBE and ωB97M-V on a cluster another saddle or minimum gives a larger rise, so there the step is probably slower.", "rates": [{"celsius": 100, "log10_per_second": {"r²SCAN+rVV10": 0.8, "CCSD(T) on a cluster": -1.1, "HSE06-D3(BJ)": -1.3, "rev-vdW-DF2": 1.0, "RPBE": -4.2, "ωB97M-V on a cluster": -0.2}, "spread_in_decades": 2.3}, {"celsius": 200, "log10_per_second": {"r²SCAN+rVV10": 3.1, "CCSD(T) on a cluster": 1.6, "HSE06-D3(BJ)": 1.5, "rev-vdW-DF2": 3.3, "RPBE": -0.8, "ωB97M-V on a cluster": 2.4}, "spread_in_decades": 1.8}, {"celsius": 300, "log10_per_second": {"r²SCAN+rVV10": 4.6, "CCSD(T) on a cluster": 3.4, "HSE06-D3(BJ)": 3.3, "rev-vdW-DF2": 4.8, "RPBE": null, "ωB97M-V on a cluster": 4.0}, "spread_in_decades": 1.5}, {"celsius": 400, "log10_per_second": {"r²SCAN+rVV10": 5.7, "CCSD(T) on a cluster": 4.7, "HSE06-D3(BJ)": 4.6, "rev-vdW-DF2": 5.8, "RPBE": null, "ωB97M-V on a cluster": 5.2}, "spread_in_decades": 1.2}]}]}, "notes": ["Where two minima follow each other on the path, the saddle between them wasn't located. They can differ in conformation or in bonding.", "HSE06-D3(BJ)'s exact exchange is on VASP's coarser grid (PRECFOCK = Fast). "], "states": {"about": "All of these are r²SCAN+rVV10's, unless a key names another method. An atom's number is its place in the cell, and a bonded neighbour is any atom within about 1.3 times the sum of the covalent radii, which at a saddle can be a mere contact. Energies count from the surface before the step, with any arriving gas far away. An imaginary wavenumber is from DFT's curvature along a direction that the optimiser's model gave, so its size is roughly a lower limit. Stiff vibrations are the harmonic ones above 1300 cm⁻¹, of the atoms around the reacting bonds alone. A slab's gap and edges are those of the whole thin slab at its k-points, surface states and underside included, so they aren't the material's own. Where a molecule has no bound empty level, its LUMO is a state of its box. The dipole is the whole cell's, and is positive where its positive end is on top. Bader's charges are from VASP's smooth valence density, in basins that critic2 found, and in tests lay up to 0.23 e from those of our DFT code (about 6% of Si's, and 10% of H's). ", "in_order": [{"state": "the surface before the step", "is": "a minimum", "lengths_Å": {"H109–O131": 1.7, "O105–H109": 0.98, "Si112–O131": 1.63}, "bonded_neighbours_Å": {"O105": "H109 0.98, Si82 1.62", "H109": "O105 0.98", "Si112": "O115 1.61, O98 1.61, O123 1.63, O131 1.63", "O131": "C130 1.45, Si112 1.63"}, "bader_charges_e": {"O105": -1.51, "H109": 0.69, "Si112": 3.22, "O131": -1.39}, "gap_eV": {"r²SCAN+rVV10": 6.05, "HSE06-D3(BJ)": 7.08}, "band_edges_from_the_vacuum_eV": {"r²SCAN+rVV10": {"highest_filled": -7.14, "lowest_empty": -1.09}, "HSE06-D3(BJ)": {"highest_filled": -7.99, "lowest_empty": -0.9}}, "dipole_e_Å": 0.33}, {"state": "the arriving gas", "is": "a molecule of H₂O₂", "lengths_Å": {"O137–H139": 0.97}, "stiff_vibrations_per_cm": [1327, 1430, 3727, 3729], "bonded_neighbours_Å": {"O137": "H139 0.97, O138 1.45", "H139": "O137 0.97"}, "bader_charges_e": {"O137": -0.61, "H139": 0.61}, "homo_lumo_gap_eV": {"r²SCAN+rVV10": 5.93, "HSE06-D3(BJ)": 7.35}}, {"state": "the path's start", "is": "a minimum", "energy_eV": -0.75, "lengths_Å": {"Si112–O137": 3.38, "H139–O105": 1.72, "H109–O131": 1.75, "O137–H139": 0.99, "O105–H109": 0.98, "Si112–O131": 1.63}, "bonded_neighbours_Å": {"O105": "H109 0.98, Si82 1.62", "H109": "O105 0.98", "Si112": "O98 1.61, O123 1.62, O115 1.63, O131 1.63", "O131": "C130 1.45, Si112 1.63", "O137": "H139 0.99, O138 1.45", "H139": "O137 0.99"}, "bader_charges_e": {"O105": -1.48, "H109": 0.68, "Si112": 3.22, "O131": -1.39, "O137": -0.71, "H139": 0.68, "sum over the atoms from the gas": -0.02}, "gap_eV": {"r²SCAN+rVV10": 5.74, "HSE06-D3(BJ)": 7.01}, "dipole_e_Å": 0.28}, {"state": "saddle 1", "is": "a saddle", "energy_eV": 0.26, "lengths_Å": {"Si112–O137": 1.96, "H139–O105": 1.16, "H109–O131": 1.15, "O137–H139": 1.25, "O105–H109": 1.26, "Si112–O131": 1.74}, "angles_deg": {"H139–O137–Si112": 108, "O131–Si112–O137": 82, "O137–H139–O105": 159, "H109–O105–H139": 81, "O105–H109–O131": 161, "Si112–O131–H109": 115}, "imaginary_wavenumber_per_cm": 751, "bonded_neighbours_Å": {"O105": "H139 1.16, Si82 1.62", "H109": "O131 1.15", "Si112": "O98 1.63, O115 1.65, O123 1.68, O131 1.74, O137 1.96", "O131": "H109 1.15, C130 1.47, Si112 1.74", "O137": "H139 1.25, O138 1.47, Si112 1.96", "H139": "O105 1.16, O137 1.25"}, "bader_charges_e": {"O105": -1.47, "H109": 0.67, "Si112": 3.23, "O131": -1.35, "O137": -0.74, "H139": 0.66}, "gap_eV": {"r²SCAN+rVV10": 5.4, "HSE06-D3(BJ)": 6.78}, "dipole_e_Å": 0.45}, {"state": "intermediate 1", "is": "a minimum", "energy_eV": 0.14, "lengths_Å": {"Si112–O137": 1.82, "H139–O105": 1.0, "H109–O131": 1.01, "O137–H139": 1.62, "O105–H109": 1.56, "Si112–O131": 1.81}}, {"state": "intermediate 2", "is": "a minimum", "energy_eV": 0.25, "lengths_Å": {"Si112–O137": 1.83, "H139–O105": 1.01, "H109–O131": 1.01, "O137–H139": 1.59, "O105–H109": 1.56, "Si112–O131": 1.85}}, {"state": "saddle 2", "is": "a saddle", "energy_eV": 0.39, "lengths_Å": {"Si112–O137": 1.74, "H139–O105": 0.98, "H109–O131": 0.99, "O137–H139": 1.76, "O105–H109": 1.69, "Si112–O131": 2.24}, "angles_deg": {"H139–O137–Si112": 119, "O131–Si112–O137": 74, "O137–H139–O105": 148, "H109–O105–H139": 83, "O105–H109–O131": 157, "Si112–O131–H109": 109}, "bonded_neighbours_Å": {"O105": "H139 0.98, Si82 1.62", "H109": "O131 0.99", "Si112": "O115 1.62, O98 1.63, O123 1.66, O137 1.74, O131 2.24", "O131": "H109 0.99, C130 1.45, Si112 2.24", "O137": "O138 1.46, Si112 1.74", "H139": "O105 0.98"}, "bader_charges_e": {"O105": -1.51, "H109": 0.67, "Si112": 3.2, "O131": -1.25, "O137": -0.81, "H139": 0.71}, "gap_eV": {"r²SCAN+rVV10": 5.53, "HSE06-D3(BJ)": 6.63}, "dipole_e_Å": 0.3}, {"state": "the path's end", "is": "a minimum", "energy_eV": -0.43, "lengths_Å": {"Si112–O137": 1.66, "H139–O105": 0.98, "H109–O131": 0.98, "O137–H139": 1.76, "O105–H109": 1.85, "Si112–O131": 4.2}, "bonded_neighbours_Å": {"O105": "H139 0.98, Si82 1.61", "H109": "O131 0.98", "Si112": "O115 1.60, O98 1.61, O123 1.62, O137 1.66", "O131": "H109 0.98, C130 1.44", "O137": "O138 1.47, Si112 1.66", "H139": "O105 0.98"}, "bader_charges_e": {"O105": -1.53, "H109": 0.67, "Si112": 3.22, "O131": -1.21, "O137": -0.88, "H139": 0.73}, "gap_eV": {"r²SCAN+rVV10": 5.27, "HSE06-D3(BJ)": 6.49}, "dipole_e_Å": 0.08}, {"state": "the surface after the step", "is": "a minimum", "lengths_Å": {"Si112–O137": 1.69, "H139–O105": 0.98, "O137–H139": 1.75}, "stiff_vibrations_per_cm": [1452, 3503, 3590], "bonded_neighbours_Å": {"O105": "H139 0.98, Si82 1.62", "Si112": "O98 1.60, O115 1.60, O123 1.61, O137 1.69", "O137": "O138 1.47, Si112 1.69", "H139": "O105 0.98"}, "bader_charges_e": {"O105": -1.5, "Si112": 3.22, "O137": -0.84, "H139": 0.69}, "gap_eV": {"r²SCAN+rVV10": 5.46, "HSE06-D3(BJ)": 7.05}, "band_edges_from_the_vacuum_eV": {"r²SCAN+rVV10": {"highest_filled": -7.44, "lowest_empty": -1.98}, "HSE06-D3(BJ)": {"highest_filled": -8.32, "lowest_empty": -1.27}}, "dipole_e_Å": 0.36}, {"state": "the leaving gas", "is": "a molecule of C₂H₆O", "lengths_Å": {"H109–O131": 0.96}, "bonded_neighbours_Å": {"H109": "O131 0.96", "O131": "H109 0.96, C130 1.43"}, "bader_charges_e": {"H109": 0.61, "O131": -1.18}, "homo_lumo_gap_eV": {"r²SCAN+rVV10": 6.29, "HSE06-D3(BJ)": 6.94}}]}, "structures": {"about": "Positions in Å of the reacting groups and the atoms that hold them, with the vacuum along +z. The slab is periodic in its plane, so two bonded atoms may be printed a cell apart. The minima and saddles are r²SCAN+rVV10's.", "the path's start": "Si82 3.43 2.73 12.79; O98 3.26 -1.42 13.79; O105 3.23 2.11 14.28; H109 3.84 1.43 14.63; Si112 3.78 -1.43 15.31; O115 2.54 -1.79 16.31; O123 5.03 -2.44 15.53; C129 6.01 1.68 16.27; C130 5.30 0.41 16.64; O131 4.36 0.07 15.60; H132 5.31 2.52 16.17; H133 6.74 1.94 17.04; H134 6.54 1.56 15.32; H135 6.01 -0.41 16.75; H136 4.73 0.53 17.58; O137 1.22 0.77 15.46; O138 1.43 0.77 16.90; H139 1.94 1.37 15.14; H140 1.87 -0.09 16.98", "saddle 1": "Si82 3.42 2.76 12.77; O98 3.44 -1.41 13.76; O105 3.20 2.11 14.24; H109 3.90 1.40 15.01; Si112 3.48 -1.00 15.34; O115 2.41 -1.73 16.37; O123 4.88 -1.79 15.81; C129 6.11 2.05 15.86; C130 5.41 0.87 16.48; O131 4.24 0.53 15.67; H132 5.47 2.93 15.81; H133 6.99 2.30 16.46; H134 6.46 1.82 14.85; H135 6.05 -0.01 16.51; H136 5.04 1.09 17.48; O137 1.99 0.16 14.80; O138 1.27 0.72 15.95; H139 2.46 1.23 14.37; H140 1.34 -0.04 16.57", "saddle 2": "Si82 3.41 2.79 12.76; O98 3.45 -1.39 13.76; O105 3.24 2.18 14.26; H109 4.19 1.30 15.34; Si112 3.37 -1.29 15.39; O115 2.48 -2.42 16.15; O123 4.87 -1.80 15.88; C129 6.36 2.04 15.89; C130 5.70 0.89 16.60; O131 4.41 0.59 15.99; H132 5.75 2.95 15.94; H133 7.33 2.26 16.35; H134 6.54 1.81 14.84; H135 6.30 -0.02 16.54; H136 5.51 1.12 17.65; O137 2.18 -0.03 15.26; O138 1.73 0.41 16.58; H139 2.60 1.45 14.40; H140 2.52 0.91 16.87", "the path's end": "Si82 3.46 2.77 12.83; O98 3.20 -1.52 13.81; O105 3.37 2.26 14.36; H109 4.48 2.46 15.84; Si112 3.42 -1.55 15.41; O115 2.58 -2.67 16.20; O123 4.98 -1.77 15.75; C129 6.98 2.56 15.49; C130 6.18 1.65 16.39; O131 4.88 2.19 16.68; H132 7.11 3.55 15.95; H133 7.97 2.13 15.30; H134 6.49 2.69 14.53; H135 6.08 0.66 15.93; H136 6.67 1.51 17.36; O137 2.90 0.00 15.73; O138 3.15 0.24 17.15; H139 3.05 1.39 14.66; H140 3.83 0.98 17.07"}, "notes_on_the_results": {"doubts": ["Another proposed path, which might be lower, came to nothing in DFT. The path has a hump, at which no saddle was found."]}, "run_times": ["search for the lowest product with the learned potential PET-MAD and D3(BJ), 2 runs (140 to 145 atoms): 620 to 788 s each on 16 vCPUs (AMD EPYC).", "first guesses at the step's saddles with the learned potential PET-MAD and D3(BJ), 2 runs (140 to 145 atoms): 634 to 790 s each on 16 vCPUs (AMD EPYC).", "relaxations with a learned potential, and not DFT, 3 runs (131 to 140 atoms): 41 to 92 s each on one shared H100.", "checks of the proposed structures with the learned potential PET-MAD and D3(BJ), 3 runs (140 to 145 atoms): 71 to 553 s each on 8 vCPUs (AMD EPYC, Intel Xeon).", "search for the step's paths with the learned potential PET-MAD and D3(BJ) (140 atoms): 14,818 s on 16 vCPUs (AMD EPYC).", "searches for saddles and their ends with a learned potential, and not DFT, 3 runs (140 atoms): 46 to 251 s each on one shared H100.", "single points of a molecule or a capped cluster in HSE06-D3(BJ), ωB97M-V, r²SCAN+rVV10, in a triple-zeta basis, in PySCF, 4 runs (4 to 21 atoms): 15 to 155 s each on 8 vCPUs (AMD EPYC, Intel Xeon).", "CCSD(T) of a molecule or a capped cluster in a triple-zeta basis, with MP2 in a quadruple-zeta one, in PySCF, 5 runs (16 to 25 atoms): 320 to 4,068 s each on 16 vCPUs (AMD EPYC, Intel Xeon).", "CCSD(T) of a molecule or a capped cluster in a triple-zeta basis, with MP2 in a quadruple-zeta one, in PySCF, 2 runs (4 to 9 atoms): 10 to 27 s each on 8 vCPUs (AMD EPYC, Intel Xeon).", "single points of a molecule or a capped cluster in HSE06-D3(BJ), ωB97M-V, r²SCAN+rVV10, in a triple-zeta basis, in PySCF, 4 runs (25 atoms): 160 to 202 s each on 16 vCPUs (AMD EPYC, Intel Xeon).", "CCSD(T) of a molecule or a capped cluster in a triple-zeta basis, with MP2 in a quadruple-zeta one, in PySCF, in which at least one calculation stopped for want of memory (25 atoms): 91 s on 16 vCPUs (AMD EPYC).", "CCSD(T) of a molecule or a capped cluster in a triple-zeta basis, with MP2 in a quadruple-zeta one, in PySCF (25 atoms): 1,587 s on 32 vCPUs (AMD EPYC)."]}